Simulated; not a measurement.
{"material": "amorphous Al₃₉Hf₃₄Ti₂₇ oxide", "family": "amorphous high-κ oxides", "design": {"base": "Al", "second": "Hf", "second_percent": 34, "third": "Ti", "third_percent": 27, "fourth": null, "fourth_percent": 0, "nitrogen": 0}, "nominal_atomic_percent": {"Al": 13.9, "Hf": 12.12, "O": 64.35, "Ti": 9.63}, "method": "The learned potential PET-MAD-S 1.6 cooled 6 melts of about 100 atoms (starting temperature 3900 to 4400 K) at 86 to 97 K/ps, with its pressure corrected to DFT's, to 45% of their starting temperature, and then to 300 K in a few ps. r²SCAN+rVV10 then relaxed each glass's atoms and volume at 0 K. Springs kept the hot anions from pairing. So fast a quench leaves more disorder than a real glass has, and the composition may really crystallise or unmix. VASP then calculated the cells in r²SCAN+rVV10 at one k-point, without spin. A cell counts as relaxed if no force is over 0.15 eV/Å. A learned potential proposes how the ions follow a strain or a field, and directions in which it slides are pinned. That can leave one cell's modulus a fifth too high. The moduli are Voigt's averages, an upper bound. Neighbours are counted within 1.32 times the cation's usual distance to its three nearest anions, and their means are over the cations. The mean bond length averages each kind of bond's median. The formation energy is from the elements' crystals and molecules, whose runs had their own cutoff and k-meshes, with no correction. The electrons' responses are plain r²SCAN's. The spectrum is of independent electrons on a finer mesh, with the empty bands raised by HSE06's shift. Tauc's line is fitted where α is 30,000 to 200,000 per cm, and no gap is given where it ends well below the cells' lowest transitions. The index is at 633 nm, from ε∞ in a finite field, with that spectrum's dispersion.", "check_against_measurements": {"summary": "Against measurements on dense films and bulk glasses of oxides and oxynitrides, this method's mean error, and its root-mean-square error in a change, were: density 1% low and 5% (45 cases); Young's modulus 18% low and 21% (29 cases); index 1% high and 3% (34 cases); dielectric constant κ 3% low and 37% (76 cases); Tauc gap 13% low and 23% (31 cases, and 1 with no value). Over amorphous materials of all sorts, they were 1% high and 2% for 50 bond lengths, and 1% high and 13% for 53 coordination numbers. No formation energy or thermal conductivity was compared.", "properties": {"density": {"bar": "met", "least_change_taken_as_resolved": "12%"}, "Young's modulus": {"bar": "missed, with an error in a change of 21% (23% among films), against a bar of 11% and 64% for predicting no change", "least_change_taken_as_resolved": "26%"}, "refractive index": {"bar": "missed, with an error in a change of 4.1% among films, against a bar of 3.5% and 19% for predicting no change", "least_change_taken_as_resolved": "7%"}, "dielectric constant κ": {"bar": "missed, with an error in a change of 37% (45% among films), against a bar of 15% and 90% for predicting no change", "least_change_taken_as_resolved": "57%"}, "Tauc gap": {"bar": "missed, with an error in a change of 23%, against a bar of 9% and 39% for predicting no change", "least_change_taken_as_resolved": "26%"}, "mean bond length": {"bar": "missed, with an error in a change of 2.7% among films, against a bar of 2% and 22% for predicting no change", "least_change_taken_as_resolved": "4%"}, "mean coordination number": {"bar": "missed, with an error in a change of 13% (15% among films), against a bar of 10% and 69% for predicting no change", "least_change_taken_as_resolved": "17%"}}}, "density_g_per_cm3": {"mean": 5.865, "standard_error": 0.027, "cells": 6}, "youngs_modulus_gpa": {"mean": 140.736, "standard_error": 8.146, "cells": 6}, "refractive_index": {"mean": 2.046, "standard_error": 0.012, "cells": 4}, "static_dielectric_constant": {"mean": 17.264, "standard_error": 0.361, "cells": 4}, "tauc_gap_ev": {"mean": 4.383, "standard_error": 0.07, "cells": 4}, "mean_coordination": {"mean": 5.53, "standard_error": 0.035, "cells": 6}, "mean_bond_length_angstrom": {"mean": 1.967, "standard_error": 0.004, "cells": 6}, "formation_energy_ev_per_atom": {"mean": -3.415, "standard_error": 0.002, "cells": 6}, "reuss_lower_bound_on_youngs_modulus_gpa": 115.142, "neighbours": {"Al": {"O": {"number": 4.69, "median_distance_angstrom": 1.813}}, "Hf": {"O": {"number": 6.452, "median_distance_angstrom": 2.113}}, "O": {"Al": {"number": 1.015, "median_distance_angstrom": 1.813}, "Hf": {"number": 1.214, "median_distance_angstrom": 2.113}, "Ti": {"number": 0.835, "median_distance_angstrom": 1.942}}, "Ti": {"O": {"number": 5.586, "median_distance_angstrom": 1.942}}}, "spectrum": {"note": "Near and below the gap it includes the defect states that so fast a quench leaves.", "photon_energy_ev": [3.4, 3.9, 4.4, 4.9, 5.4, 5.9, 6.4, 6.9, 7.4], "epsilon_2": [0.0, 0.002, 0.061, 0.443, 1.514, 2.415, 2.749, 2.856, 3.318]}, "notes_on_the_results": {"remarks": ["HSE06's highest filled and lowest empty levels at Γ, which may be a defect's, lie 4.34, 4.15, 4.37, 4.03 eV apart in the cells. It puts the six levels on each side of the gap 1.26 eV further apart, on average, than r²SCAN does.", "Tauc's line is fitted to the cells' mean r²SCAN spectrum of independent electrons, raised by that much, where α is 30,000 to 200,000 cm⁻¹. α first reaches 10,000 cm⁻¹ at 4.50 eV and 100,000 cm⁻¹ at 5.20 eV.", "The cells' own indices are 2.058, 2.016, 2.038, 2.071, and those cells' mean density is 5.852 g/cm³."]}, "run_times": ["melt and quench on the learned potential PET-MAD-S 1.6 (with VASP's single points, to correct its pressure), 6 runs (98 to 101 atoms): 7,170 to 9,465 s each on 4 vCPUs (AMD EPYC).", "r²SCAN+rVV10 relaxation in VASP, 6 runs (98 to 101 atoms): 324 to 812 s each on 16 vCPUs (AMD EPYC, Intel Xeon).", "r²SCAN response to a field in VASP, 4 runs (98 to 101 atoms): 1,383 to 2,356 s each on 16 vCPUs (AMD EPYC).", "r²SCAN+rVV10 force constants in VASP, 4 runs (98 to 101 atoms): 525 to 1,514 s each on 16 vCPUs (AMD EPYC, Intel Xeon).", "r²SCAN+rVV10 elastic constants in VASP, 6 runs (98 to 101 atoms): 1,073 to 2,122 s each on 16 vCPUs (AMD EPYC, Intel Xeon).", "HSE06 levels in VASP, 4 runs (98 to 101 atoms): 224 to 459 s each on 16 vCPUs (AMD EPYC).", "r²SCAN optical spectrum in VASP, 4 runs (98 to 101 atoms): 751 to 1,011 s each on 16 vCPUs (AMD EPYC)."]}